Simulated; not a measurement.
{"formula": "Rb2Cr2O7", "space_group": "C2/c", "property": "orbital make-up of the electronic states", "method": {"name": "r²SCAN, with Löwdin's projections of the states", "program": "our DFT code", "known_error": "In our tests on 61 crystals, our DFT code and VASP agreed within 0.05 eV on a centre and 1 point on a share nine times in ten, but another choice of orbitals often changes a share by 10 to 60% of itself, and typically moves a centre by 0.1 eV, or by 0.3 for an early metal's d and 0.7 for a metal's p."}, "notes": ["Our DFT code projects the states on free atoms' orbitals, made orthogonal by Löwdin's method, and our own script averages over energy, so counts and shares are approximate.", "A shell's centre is the mean energy of the middle 80% of its filled states, over all its element's atoms, and its marks are the means around their 10% and 90% points. Its count includes its share of the bonds, so a formally empty shell has one too.", "What a shell has below the lowest energy that is counted, as in the 2s bands of N, O and F, is left out, so its count can be short.", "Energies are from the valence-band top, and states are counted down to −12 eV, or −17 for Rb 4p. A shell may have gaps between its marks, so its centre is a mean and needn't be a level. Weight in a distant band can pull a mark far out, and the centre too.", "The shares of the highest filled and the lowest empty state are means over any states that are degenerate with them. Those within 0.3 eV can differ, since a flatter band nearby can outweigh that state.", "The rest of the states lies in shells that aren't named, such as most elements' outer s, or in no orbital, as between the atoms. Most metals' empty p shells aren't projected on, so their neighbours' counts and shares take in part of that weight.", "These states are calculated without spin–orbit coupling, which would split Rb 4p.", "The remaining notes are on the crystal's structure and ground state.", "In a chromate or an alkali metal's vanadate, the gap in r²SCAN can be too wide, as four were by 15 to 23% in our tests."], "structure": {"cell": {"a": 13.326, "b": 7.605, "c": 7.712, "beta": 91.57}, "sites": [["Rb", "8f", 0.1461, 0.1453, 0.3516], ["Cr", "8f", 0.101, 0.3289, 0.859], ["O", "4e", 0, 0.5632, 0.25], ["O", "8f", 0.0585, 0.2016, 0.0073], ["O", "8f", 0.1583, 0.2093, 0.7203], ["O", "8f", 0.1763, 0.4737, 0.9397]], "relaxed_in": "r²SCAN", "starting_structure": "a measured one from the Crystallography Open Database"}, "values": {"filled_shells": {"Rb 4p": {"electrons_per_atom": 6.0, "centre_eV": -7.86, "lower_mark_eV": -8.0, "upper_mark_eV": -7.7}, "Cr 3d": {"electrons_per_atom": 3.9, "centre_eV": -3.32, "lower_mark_eV": -4.1, "upper_mark_eV": -2.6}, "O 2p": {"electrons_per_atom": 4.7, "centre_eV": -1.81, "lower_mark_eV": -3.7, "upper_mark_eV": -0.2}}, "shares_within_0.3_eV_of_the_valence_band_top_percent": {"O 2p": 99, "the rest": 1}, "shares_within_0.3_eV_of_the_conduction_band_bottom_percent": {"Cr 3d": 55, "O 2p": 39, "the rest": 6}, "shares_of_the_highest_filled_state_percent": {"O 2p": 99, "the rest": 1}, "shares_of_the_lowest_empty_state_percent": {"Cr 3d": 54, "O 2p": 37, "the rest": 8}}, "ground_state": {"method": "r²SCAN", "program": "our DFT code", "energy_above_hull_meV_per_atom": 0, "magnetic_order": "none"}, "notes_on_the_results": {"notes": ["The highest energy at which Rb 4p holds most of the states is −7.67 eV, and the next band begins 3.25 eV above that."]}, "run_times": {"this_property": ["Our DFT code, r²SCAN single point with density of states (22 atoms, 4×4×4 k-mesh, 648-point k-mesh for the density of states): 55 s on 16 vCPUs (AMD EPYC)."]}}